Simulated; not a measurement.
{"formula": "LaNi2Rh3", "space_group": "P6/mmm", "property": "relaxed structure and formation energy", "method": {"name": "r²SCAN", "program": "dft", "known_error": "On alloys and other crystals with few anions or none in our tests, it missed measured formation enthalpies by 0.05 eV per atom and volumes by 1.5% on average. Its competing phases and elements may have used one too. Put on one zero, their energies agreed within 0.13 meV per atom in nine of ten, but about one magnetic run in fifty ended in another state."}, "notes": ["A learned potential took the relaxation's first steps, and DFT finished it. No distortion of lower symmetry was looked for, except any that an order of spins or orbitals brings, so the crystal may be unstable against one.", "The hull is built from a list of measured and predicted phases of these elements, in the same method. Most of those were relaxed by a learned potential and then loosely by DFT, which in a few left the potential's cell as it was.", "In our tests the cohesive energies of 22 transition metals missed by 0.4 eV per atom on average, and a compound carries its elements' errors in proportion.", "The states at the Fermi level are averaged over about 0.1 eV.", "The formation energy is relative to double hcp La, ferromagnetic fcc Ni and fcc Rh.", "Our list of phases has no other structure of this formula, so none was compared.", "The relaxed crystal is itself among the listed phases, one from the Materials Project."], "values": {"formation_energy_eV_per_atom": -0.363, "energy_above_hull_meV_per_atom": 6, "cohesive_energy_eV_per_atom": 5.29, "band_gap_eV": 0.0, "states_at_fermi_level_per_eV_per_atom": 0.94, "unenhanced_sommerfeld_coefficient_mJ_per_K2_per_mol_of_atoms": 2.21, "density_g_per_cm3": 9.78, "volume_Å3_per_atom": 15.99, "magnetic_order": "none", "dimensions_of_bonding": 3, "is_polar": false, "nearest_neighbours_Å": {"Ni–Rh": 2.51, "La–Ni": 3.03}, "neighbours": {"La": "6 Ni at 3.03 Å, 12 Rh at 3.31 Å and 2 La at 4.01 Å", "Ni": "6 Rh at 2.51 Å, 3 La at 3.03 Å and 3 Ni at 3.03 Å", "Rh": "4 Ni at 2.51 Å, 4 Rh at 2.63 Å and 4 La at 3.31 Å [icosahedron]"}, "lowest_mixture_of_other_formulas": [{"formula": "LaRh3", "space_group": "P6_3/mmc", "share_of_atoms": 0.667, "formation_energy_eV_per_atom": -0.553, "structure_is_from": "the Materials Project"}, {"formula": "Ni", "share_of_atoms": 0.333}], "energy_above_that_mixture_meV_per_atom": 6}, "structure": {"cell": {"a": 5.257, "c": 4.008}, "sites": [["La", "1a", 0, 0, 0], ["Ni", "2c", "1/3", "2/3", 0], ["Rh", "3g", 0.5, 0, 0.5]], "relaxed_in": "r²SCAN", "before_relaxation": {"source": "a calculated one from the Materials Project", "space_group": "P6/mmm", "cell": {"a": 5.267, "c": 4.001}, "sites": [["La", "1a", 0, 0, 0], ["Ni", "2c", "1/3", "2/3", 0], ["Rh", "3g", 0.5, 0, 0.5]]}}, "notes_on_the_results": {"notes": ["No lower state came from starting with parallel or opposed spins."]}, "run_times": {"relaxation_and_ground_state": ["The learned potential PET-OMat, first guess at the structure, which DFT may not use (6 atoms): 7 s on 4 vCPUs (AMD EPYC).", "r²SCAN single point, 19 runs: from 4 s (6 atoms, 480 k-points, light settings) to 2.9 min (12 atoms, 216 k-points, spin-polarised, light settings) on 4 vCPUs, summing to 6.8 min.", "r²SCAN single point (6 atoms, 441 k-points, spin-polarised, light settings): 9 s on 16 vCPUs (AMD EPYC).", "r²SCAN relaxation (6 atoms, 441 k-points, 5 steps): 7 s on 4 vCPUs (AMD EPYC 9R45).", "r²SCAN relaxation (6 atoms, 1,200 k-points, 4 steps): 8 s on 16 vCPUs (AMD EPYC).", "r²SCAN single point with band energies (6 atoms, 640 k-points, bands at 209 k-points): 10 s on 4 vCPUs (AMD EPYC 9R45).", "Together these used 33 vCPU-minutes."]}}